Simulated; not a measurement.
{"formula": "K3La3US8", "space_group": "R-3m", "property": "relaxed structure and formation energy", "method": {"name": "r²SCAN+rVV10", "program": "dft", "known_error": "On compounds of Pa to Cm in our tests, with or without rVV10, it missed over 50 measured formation enthalpies by 0.07 to 0.08 eV per atom and 147 volumes by 2.2% on average. Its competing phases and elements may have used any of our builds. Put on one zero, their energies agreed within 0.13 meV per atom in nine of ten, but about one magnetic run in fifty ended in another state."}, "notes": ["A learned potential took the relaxation's first steps, and DFT finished it. No distortion of lower symmetry was looked for, except any that an order of spins or orbitals brings, so the crystal may be unstable against one.", "The values with spin–orbit coupling rest on a further run, with no atom moved and the spins started along c. All the others leave it out. With Pa to Cm we haven't tested the coupling's effect on the formation energy against measurement, and it can differ much between functionals and between programs.", "The hull is built from a list of measured and predicted phases of these elements, in the same method. Most of those were relaxed by a learned potential and then loosely by DFT, which in a few left the potential's cell as it was.", "In our tests the cohesive energies of Th to Cm missed by up to 1 eV per atom.", "A label such as S1 counts that element's sites, in the structure's order.", "The formation energy is relative to bcc K, double hcp La, α-U and orthorhombic S₈.", "Our list of phases has no other structure of this formula, so none was compared.", "A partly filled 5f shell has several states in r²SCAN, and a calculation can end in one that is up to 0.1 eV per atom above the lowest, with another gap and another ranking of the magnetic orders.", "The moments on uranium are the spins alone, without the orbital moment, which opposes the spin and is usually as large or larger. The real moments on uranium, and their order, may be quite different, or they may vanish.", "Uranium has no stable isotope, so this crystal is radioactive.", "r²SCAN+rVV10 can choose the wrong magnetic order, or give one to a crystal that really has none."], "caution": "Some of these results are doubtful; see the notes after them.", "values": {"formation_energy_eV_per_atom": -2.104, "energy_above_hull_meV_per_atom": 40, "cohesive_energy_eV_per_atom": 5.18, "band_gap_eV": 0.58, "gap_is_direct": false, "least_direct_gap_eV": 0.7, "density_g_per_cm3": 3.78, "volume_Å3_per_atom": 30.11, "magnetic_order": "ferromagnetic", "kind_of_order_is_decided_in_this_method": false, "net_moment_μB_per_formula_unit": 2.0, "formation_energy_with_spin_orbit_eV_per_atom": -2.107, "band_gap_with_spin_orbit_eV": 0.51, "dimensions_of_bonding": 3, "is_polar": false, "nearest_neighbours_Å": {"U–S": 2.73, "La–S": 2.89, "K–S": 3.22}, "neighbours": {"K": "6 S (2 at 3.22 and 4 at 3.23 Å) [KS₆ octahedron, angles 77 to 103°]", "La": "6 S (2 at 2.89 and 4 at 2.90 Å) [LaS₆ octahedron, angles 80 to 100°]", "U": "6 S at 2.73 Å [US₆ octahedron, angles 86 to 94°]", "S1": "3 La at 2.89 Å and 3 K at 3.22 Å", "S2": "1 U at 2.73 Å, 2 La at 2.90 Å and 2 K at 3.23 Å"}, "lowest_mixture_of_other_formulas": [{"formula": "KLaS2", "space_group": "R-3m", "share_of_atoms": 0.533, "formation_energy_eV_per_atom": -2.205, "structure_is_from": "the Materials Project"}, {"formula": "La2US5", "space_group": "Pnma", "share_of_atoms": 0.267, "formation_energy_eV_per_atom": -2.323, "structure_is_from": "the Materials Project"}, {"formula": "K2US3", "space_group": "C2/m", "share_of_atoms": 0.2, "formation_energy_eV_per_atom": -1.746, "structure_is_by_analogy": true}], "energy_above_that_mixture_meV_per_atom": 40}, "structure": {"cell": {"a": 8.455, "c": 21.884}, "sites": [["K", "9d", 0.5, 0, 0.5], ["La", "9e", 0.5, 0, 0], ["U", "3a", 0, 0, 0], ["S", "6c", 0, 0, 0.2627], ["S", "18h", 0.1578, 0.8422, 0.0667]], "relaxed_in": "r²SCAN+rVV10", "before_relaxation": {"source": "a calculated one from the Alexandria database", "space_group": "R-3m", "cell": {"a": 8.479, "c": 22.328}, "sites": [["K", "9d", 0.5, 0, 0.5], ["La", "9e", 0.5, 0, 0], ["U", "3a", 0, 0, 0], ["S", "6c", 0, 0, 0.264], ["S", "18h", 0.1569, 0.8431, 0.065]]}}, "notes_on_the_results": {"notes": ["Through its 6 S, La shares edges with 4 La and 2 U. Through its 6 S, U shares edges with 6 La. That count leaves out K.", "The magnetic order is undecided, since an order that lay near or below parallel spins in rougher runs has no final run on this structure.", "A distortion to a lower symmetry shifts atoms by up to 0.01 Å, which is averaged out in the structure that is given. Before that averaging, U has 6 S (2 at 2.72 and 4 at 2.74 Å).", "The band gap is indirect, from Γ to the zone-boundary point k = (0, 0.5, 1). Both edges of the gap belong to the majority spin. The least direct gap within one spin lies at the zone-boundary point k = (0, 0.5, 1). r²SCAN puts the filled 5f levels of uranium too high and the empty ones too low, so the real gap may be much wider than r²SCAN's. Here k is in the reciprocal axes of the conventional cell.", "Spin–orbit coupling changes the gap by at most a third, and on average narrows the direct gaps by under a third of the least one, so the bands are taken not to be inverted by it."]}, "run_times": {"relaxation_and_ground_state": ["The learned potential PET-OMat, first guess at the structure, which DFT may not use (15 atoms): 8 s on 4 vCPUs (AMD EPYC).", "r²SCAN+rVV10 single point, 2 runs (15 atoms, spin-polarised): 59 s (50 k-points, light settings) and 60 s (25 k-points) on 4 vCPUs (Intel Xeon).", "r²SCAN+rVV10 single point, 4 runs (spin-polarised): from 23 s (15 atoms, 6×6×6 k-mesh) to 39 s (15 atoms, 100 k-points, light settings) on 16 vCPUs, summing to 2.1 min.", "r²SCAN+rVV10 relaxation, 3 runs (spin-polarised): from 2.4 min (15 atoms, 108 k-points, 6 steps) to 5.3 min (15 atoms, 48 k-points, 8 steps) on 16 vCPUs (Intel Xeon), summing to 13 min.", "r²SCAN+rVV10 single point (15 atoms, 100 k-points, light settings): 16 s on 4 vCPUs (Intel Xeon).", "r²SCAN+rVV10 single point, 9 runs (spin-polarised): from 8 s (15 atoms, 50 k-points, light settings) to 62 s (30 atoms, 48 k-points) on 16 vCPUs, summing to 5.7 min.", "r²SCAN+rVV10 single point with band energies, 3 runs (15 atoms, spin-polarised): from 17 s (96 k-points, bands at 10 k-points) to 65 s (96 k-points, bands at 86 k-points) on 16 vCPUs, summing to 1.7 min.", "r²SCAN+rVV10+SOC single point with band energies, 2 runs (15 atoms, 3×3×3 k-mesh): 24 s (with a search for the band edges over many further k-points) and 74 s (bands at 14 k-points) on 16 vCPUs.", "Together these used 6.5 vCPU-hours."]}}